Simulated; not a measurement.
{"material": "P-6m2 WC(11-20) on R-3m As(0001)", "family": "joints between two conductors", "design": {"substrate": "As", "film": "WC", "fit": 1}, "method": "One abrupt interface between two stoichiometric slabs in vacuum, at 0 K, with the film strained to the substrate. Indices are on the axes of each space group's standard setting. Each crystal was relaxed beforehand in r²SCAN+rVV10 in VASP. The learned potential PET-MAD ranked its faces and endings, and with D3 chose the arrangement, and but for magnetic metals and some other magnets set the film's thinning and inner displacements and each slab's far face, which DFT holds as they are. r²SCAN+rVV10 in our DFT code (PAW, 480 eV, dipole correction) relaxed up to 6 Å on each side of the interface, and the same atoms of each slab alone, for up to three pairs of endings. The values are those of the pair with the highest work of separation less the cost of its two cuts, which is the potential's less what the bare slabs gain in DFT.", "check_against_measurements": {"summary": "The works were compared with published values for 30 pairs. The 6 pairs of solid elements, whose values rest on estimated surface energies, were 0.27 J/m² off (root mean square), but the 24 of a metal on a carbide, nitride or boride, mostly measured as liquid drops and then raised by 28% (the median by which the solid metals' calculated surface energies exceed their liquids' measured surface tensions), were 1.3 J/m² too high on average, and their differences hardly beat predicting none (1.15 against 1.26 J/m²). The work functions of 41 faces, nearly all of elements, were 0.31 eV off, and 0.11 eV too low on average. Works between other compounds, and the distance, are unchecked. About a fifth of the library was added after this comparison: most of its magnets, ordered alloys and semimetals, every crystal of over 24 atoms, and those with Pr, Nd or a noble gas.", "properties": {"work of separation": {"bar": "missed, with an error in a change of 1.18 J/m², against a bar of 0.45 and 1.44 for predicting no change", "least_change_taken_as_resolved": "1.45 J/m²"}, "contact potential": {"bar": "missed, with an error in a change of 0.41 eV, against a bar of 0.30 and 0.82 for predicting no change", "least_change_taken_as_resolved": "0.45 eV"}}}, "warnings": ["Nothing tests how far the two crystals would react in time, or whether this interface could be grown. Other faces, endings or oxygen contents can give very different values."], "caution": "Some of these results are doubtful; see the notes after them.", "substrate": {"formula": "As", "space_group": "R-3m", "lattice_lengths_A": [3.765, 3.765, 10.711], "face": "(0001)", "cells_in_the_ending": 1, "outer_planes_before_relaxing": "As, As at 1.3 Å", "bare_work_function_eV": 4.43}, "film": {"formula": "WC", "space_group": "P-6m2", "lattice_lengths_A": [2.905, 2.905, 2.833], "face": "(11-20)", "cells_in_the_ending": 1, "outer_planes_before_relaxing": "WC, WC at 1.5 Å, WC at 2.9 Å", "on_the_relaxed_bare_face": "each element's outermost atom lies at a depth of 0.0 Å for W and 0.0 Å for C", "note": "The lattice lengths are the unstrained crystal's, and the bare levels the strained film's.", "bare_work_function_eV": 4.74}, "fit": "6 cells of WC(11-20) on 7 of As(0001), with [1-103] along [41-50], in 85.9 Å² and 152 atoms; the film is strained by +1.5% and −1.0% in the plane and −0.1% along its normal", "values": {"work_of_separation_J_per_m2": 2.05, "shortest_distance_across_A": 1.92, "contact_potential_eV": 0.31}, "standard_errors": {}, "definitions": {"work_of_separation_J_per_m2": "The energy to part the interface into two relaxed slabs, with the film still strained.", "shortest_distance_across_A": "The shortest distance between an atom of the substrate and one of the film.", "contact_potential_eV": "The film's work function less the substrate's, on the bare faces that join."}, "search": ["the learned potential PET-MAD, with D3's dispersion, relaxed 32 placings, and has a work of separation of 2.12 J/m² for this one", "As ends, before relaxing and in one cell of its face, in As, As at 1.3 Å", "WC ends, before relaxing and in one cell of its face, in WC, WC at 1.5 Å, WC at 2.9 Å"], "other_endings": [], "bonding": "shortest distance across 1.92 Å (C–As, the film's atom first); contacts within 1.17 times their covalent radii and 0.7 Å of both atoms' shortest: C–As 2.3 per nm² at 1.92 Å, W–As 12.8 per nm² at 2.58–2.74 Å", "structure": {"cell_A": [[-1.883, 9.783, 0.0], [-7.531, -6.522, 0.0], [0.0, 0.0, 38.4]], "symbols": "As As As As As As As As As As As As As As As As As As As As As As As As As As As As As As As As As As As As As As As As As As As As As As As As As As As As As As As As W C W C W C W C W C W C W C W C W C W C W C W C W C W C W C W C W C W C W C W C W C W C W C W C W C W C W C W C W C W C W C W C W C W C W C W C W C W C W C W C W C W C W C W C W C W C W C W C", "substrate_atoms": 56, "positions_from_the_learned_potential_A": [[-3.76, 6.52, 6.92], [-3.76, -2.17, 8.22], [-5.65, -1.09, 10.52], [-3.77, 6.52, 11.8], [-3.77, -2.17, 14.09], [-5.65, -1.09, 15.37], [-3.79, 6.36, 18.1], [-3.93, -2.41, 19.26], [-3.76, 0.0, 6.92], [-5.64, 1.09, 8.22], [-7.53, 2.17, 10.52], [-3.77, 0.0, 11.8], [-5.65, 1.09, 14.09], [-7.55, 2.17, 15.37], [-5.51, 0.9, 18.13], [-4.77, 1.26, 20.39], [-9.41, 3.26, 6.92], [-1.88, 1.09, 8.22], [-3.76, 2.17, 10.52], [-0.0, 0.0, 11.8], [-1.88, 1.09, 14.09], [-3.76, 2.18, 15.37], [-9.3, 3.07, 18.9], [-1.98, 1.01, 18.88], [-1.88, 3.26, 6.92], [-3.76, 4.35, 8.22], [-5.65, 5.44, 10.52], [-1.88, 3.26, 11.8], [-3.77, 4.35, 14.09], [-5.65, 5.45, 15.39], [-1.72, 3.24, 17.92], [-3.87, 4.04, 18.92], [-5.64, 3.26, 6.92], [-7.53, 4.35, 8.22], [-7.53, -4.35, 10.52], [-5.65, 3.26, 11.8], [-7.53, 4.35, 14.09], [-7.52, -4.37, 15.39], [-5.85, 3.32, 17.65], [-7.39, 4.56, 19.34], [-5.64, -3.26, 6.92], [-7.53, -2.17, 8.22], [-1.88, 5.44, 10.52], [-5.65, -3.26, 11.8], [-7.53, -2.17, 14.09], [-1.88, 5.44, 15.39], [-5.68, -3.34, 17.73], [-7.36, -2.15, 19.23], [-7.53, 0.0, 6.92], [-1.88, 7.61, 8.22], [-1.88, -1.09, 10.52], [-7.53, 0.0, 11.8], [-1.88, 7.61, 14.09], [-1.89, -1.08, 15.38], [-7.81, 0.22, 18.7], [-2.91, 6.76, 20.33], [-8.05, 4.12, 31.48], [-6.01, 3.98, 31.44], [-6.24, 5.69, 30.18], [-7.81, 2.42, 30.15], [-8.12, 4.05, 28.68], [-5.92, 4.06, 28.68], [-6.23, 5.69, 27.24], [-7.8, 2.43, 27.24], [-8.11, 4.06, 25.77], [-5.91, 4.07, 25.78], [-6.23, 5.68, 24.31], [-7.79, 2.43, 24.33], [-8.11, 4.06, 22.84], [-5.9, 4.06, 22.81], [-6.23, 5.74, 21.39], [-7.88, 2.32, 21.59], [-4.28, 7.38, 31.48], [-2.24, 7.24, 31.44], [-2.47, 8.95, 30.18], [-4.04, 5.68, 30.15], [-4.36, 7.31, 28.68], [-2.15, 7.32, 28.68], [-2.47, 8.95, 27.24], [-4.03, 5.69, 27.24], [-4.35, 7.32, 25.78], [-2.14, 7.33, 25.78], [-2.46, 8.95, 24.34], [-4.04, 5.69, 24.33], [-4.36, 7.34, 22.87], [-2.15, 7.32, 22.9], [-2.39, 9.02, 21.43], [-4.06, 5.7, 21.49], [-6.16, 1.95, 31.48], [-4.13, 1.8, 31.44], [-4.35, 3.51, 30.18], [-5.93, 0.25, 30.15], [-6.24, 1.88, 28.68], [-4.03, 1.89, 28.68], [-4.35, 3.52, 27.24], [-5.91, 0.26, 27.24], [-6.23, 1.89, 25.78], [-4.03, 1.89, 25.79], [-4.35, 3.52, 24.33], [-5.92, 0.26, 24.33], [-6.24, 1.9, 22.85], [-4.04, 1.89, 22.93], [-4.27, 3.56, 21.43], [-5.95, 0.22, 21.51], [-2.4, 5.21, 31.48], [-7.89, -1.46, 31.44], [-8.12, 0.25, 30.18], [-2.16, 3.51, 30.15], [-2.47, 5.14, 28.68], [-7.8, -1.37, 28.68], [-8.11, 0.25, 27.24], [-2.15, 3.52, 27.24], [-2.47, 5.15, 25.78], [-7.79, -1.37, 25.78], [-8.11, 0.25, 24.33], [-2.16, 3.52, 24.34], [-2.45, 5.14, 22.87], [-7.8, -1.36, 22.85], [-8.09, 0.3, 21.39], [-2.24, 3.44, 21.61], [-4.28, -0.23, 31.48], [-2.24, -0.37, 31.44], [-2.47, 1.34, 30.18], [-4.04, -1.93, 30.15], [-4.36, -0.3, 28.68], [-2.15, -0.29, 28.68], [-2.47, 1.34, 27.24], [-4.03, -1.92, 27.24], [-4.35, -0.29, 25.78], [-2.15, -0.29, 25.78], [-2.46, 1.34, 24.34], [-4.04, -1.92, 24.34], [-4.34, -0.3, 22.87], [-2.15, -0.28, 22.85], [-2.41, 1.41, 21.44], [-4.14, -1.99, 21.62], [-8.05, -3.49, 31.48], [-6.01, -3.63, 31.44], [-6.24, -1.92, 30.18], [-0.28, 1.33, 30.15], [-0.59, 2.97, 28.68], [-5.92, -3.55, 28.68], [-6.23, -1.92, 27.24], [-0.26, 1.34, 27.24], [-0.58, 2.97, 25.78], [-5.91, -3.55, 25.78], [-6.24, -1.92, 24.32], [-0.27, 1.34, 24.34], [-0.59, 2.97, 22.86], [-5.91, -3.56, 22.85], [-6.2, -1.92, 21.5], [-0.34, 1.29, 21.65]], "relaxed_positions_A": [[-3.76, 6.52, 6.92], [-3.76, -2.17, 8.22], [-5.65, -1.09, 10.52], [-3.77, 6.52, 11.8], [-3.77, -2.17, 14.09], [-5.65, -1.09, 15.38], [-3.77, 6.4, 18.06], [-3.95, -2.42, 19.27], [-3.76, 0.0, 6.92], [-5.64, 1.09, 8.22], [-7.53, 2.17, 10.52], [-3.77, 0.0, 11.8], [-5.65, 1.09, 14.09], [-7.54, 2.17, 15.37], [-5.53, 0.84, 18.1], [-4.79, 1.25, 20.38], [-9.41, 3.26, 6.92], [-1.88, 1.09, 8.22], [-3.76, 2.17, 10.52], [0.0, 0.0, 11.8], [-1.88, 1.09, 14.09], [-3.76, 2.19, 15.38], [-9.32, 3.03, 18.83], [-2.05, 0.9, 18.86], [-1.88, 3.26, 6.92], [-3.76, 4.35, 8.22], [-5.65, 5.44, 10.52], [-1.88, 3.26, 11.8], [-3.77, 4.35, 14.09], [-5.66, 5.43, 15.4], [-1.81, 3.14, 17.87], [-3.92, 4.06, 18.85], [-5.64, 3.26, 6.92], [-7.53, 4.35, 8.22], [-7.53, -4.35, 10.52], [-5.65, 3.26, 11.8], [-7.53, 4.35, 14.09], [-7.52, -4.36, 15.39], [-5.89, 3.25, 17.6], [-7.39, 4.51, 19.32], [-5.64, -3.26, 6.92], [-7.53, -2.17, 8.22], [-1.88, 5.44, 10.52], [-5.65, -3.26, 11.8], [-7.53, -2.17, 14.09], [-1.88, 5.44, 15.4], [-5.7, -3.37, 17.73], [-7.43, -2.26, 19.2], [-7.53, 0.0, 6.92], [-1.88, 7.61, 8.22], [-1.88, -1.09, 10.52], [-7.53, 0.0, 11.8], [-1.88, 7.61, 14.09], [-1.88, -1.07, 15.38], [-7.82, 0.14, 18.69], [-2.93, 6.76, 20.34], [-8.02, 4.16, 31.46], [-5.99, 4.02, 31.42], [-6.21, 5.73, 30.16], [-7.79, 2.46, 30.13], [-8.1, 4.09, 28.66], [-5.89, 4.1, 28.66], [-6.21, 5.73, 27.22], [-7.77, 2.47, 27.22], [-8.09, 4.1, 25.76], [-5.9, 4.1, 25.77], [-6.21, 5.72, 24.3], [-7.77, 2.47, 24.31], [-8.1, 4.1, 22.84], [-5.88, 4.1, 22.81], [-6.22, 5.77, 21.39], [-7.88, 2.34, 21.58], [-4.26, 7.42, 31.46], [-2.22, 7.28, 31.42], [-2.45, 8.99, 30.16], [-4.02, 5.72, 30.13], [-4.33, 7.35, 28.66], [-2.13, 7.36, 28.66], [-2.44, 8.99, 27.22], [-4.01, 5.73, 27.22], [-4.32, 7.36, 25.76], [-2.13, 7.36, 25.77], [-2.44, 8.99, 24.33], [-4.01, 5.73, 24.3], [-4.34, 7.37, 22.85], [-2.13, 7.36, 22.89], [-2.39, 9.03, 21.42], [-4.08, 5.7, 21.47], [-6.14, 1.99, 31.46], [-4.1, 1.84, 31.42], [-4.33, 3.55, 30.16], [-5.9, 0.29, 30.13], [-6.21, 1.92, 28.66], [-4.01, 1.93, 28.66], [-4.32, 3.56, 27.22], [-5.89, 0.3, 27.22], [-6.21, 1.92, 25.76], [-4.01, 1.93, 25.77], [-4.33, 3.55, 24.32], [-5.89, 0.3, 24.31], [-6.22, 1.93, 22.84], [-4.01, 1.93, 22.9], [-4.27, 3.57, 21.43], [-5.96, 0.22, 21.5], [-2.37, 5.25, 31.46], [-7.87, -1.42, 31.42], [-8.1, 0.29, 30.16], [-2.14, 3.55, 30.13], [-2.45, 5.18, 28.66], [-7.77, -1.33, 28.66], [-8.09, 0.3, 27.22], [-2.12, 3.56, 27.22], [-2.44, 5.19, 25.76], [-7.78, -1.34, 25.77], [-8.09, 0.29, 24.33], [-2.13, 3.56, 24.32], [-2.44, 5.18, 22.86], [-7.79, -1.32, 22.84], [-8.1, 0.33, 21.41], [-2.24, 3.45, 21.59], [-4.26, -0.19, 31.46], [-2.22, -0.33, 31.42], [-2.45, 1.38, 30.16], [-4.02, -1.89, 30.13], [-4.33, -0.25, 28.66], [-2.13, -0.25, 28.66], [-2.44, 1.38, 27.22], [-4.01, -1.88, 27.22], [-4.33, -0.25, 25.76], [-2.13, -0.25, 25.77], [-2.44, 1.38, 24.33], [-4.01, -1.88, 24.32], [-4.31, -0.26, 22.86], [-2.12, -0.25, 22.85], [-2.41, 1.43, 21.44], [-4.15, -1.96, 21.61], [-8.02, -3.45, 31.46], [-5.99, -3.59, 31.42], [-6.21, -1.88, 30.16], [-0.26, 1.37, 30.13], [-0.57, 3.01, 28.66], [-5.89, -3.51, 28.66], [-6.21, -1.88, 27.22], [-0.24, 1.39, 27.22], [-0.56, 3.01, 25.76], [-5.89, -3.51, 25.77], [-6.21, -1.88, 24.32], [-0.24, 1.38, 24.32], [-0.57, 3.0, 22.85], [-5.89, -3.52, 22.85], [-6.2, -1.88, 21.48], [-0.33, 1.32, 21.62]], "largest_force_eV_per_A": 0.052}, "notes_on_the_results": {"warnings": ["As has few states at its Fermi level, which its faces, strain or doping can therefore move, and it's calculated without spin–orbit coupling.", "The joined cell has rearranged, moving an atom of As in As by 2.0 Å, and another search could end elsewhere."]}, "run_times": ["structure search with the learned potential PET-MAD and D3 (152 atoms): 346 s on 16 vCPUs (AMD EPYC).", "r²SCAN+rVV10 relaxation of a slab in our DFT code, 3 runs (56 to 152 atoms): 26 to 622 s each on 16 vCPUs (AMD EPYC, Intel Xeon).", "r²SCAN+rVV10 single point of a slab in our DFT code (152 atoms): 645 s on 60 vCPUs (Intel Xeon).", "r²SCAN+rVV10 single point of a slab in our DFT code, 2 runs (56 to 96 atoms): 96 to 754 s each on 16 vCPUs (AMD EPYC, Intel Xeon)."]}